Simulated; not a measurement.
{"formula": "Co3Ni4Rh2", "space_group": "C2/m", "property": "electric field gradients and quadrupole couplings", "method": {"name": "r²SCAN", "program": "our DFT code", "known_error": "In our tests on 74 crystals, none a known magnet or with a U, 83 quadrupole couplings lay typically 10% from the measured ones, but small ones can be far off, and in four salts with nearly degenerate d orbitals Fe's Mössbauer splittings were mostly 1.6 to 3 times too large."}, "notes": ["The gradients are for atoms at rest. Vzz is the tensor's principal value of largest size. A coupling is the size of eQVzz/h, for the isotope's tabulated quadrupole moment Q (Stone, IAEA, INDC(NDS)-0833, 2021). A site's number counts its element's sites in the structure's order.", "The gradients are those of the magnetic state, whose order, uneven filling of the orbitals or slight distortion can give a site a gradient or an asymmetry that the structure's symmetry forbids. Where it makes a site's atoms differ, the largest is given. An NQR line leaves out the hyperfine field of that order, which would split it.", "The remaining notes are on the crystal's structure and ground state.", "r²SCAN puts the magnetic metals Cr, Fe and Co too low in energy beside many of their compounds, so one that has been made can seem unstable, most of all where that element is among its competing phases.", "r²SCAN can give a metal moments that are too large, or that the real one lacks, and can choose the wrong order."], "caution": "Some of these results are doubtful; see the notes after them.", "values": {"sites": {"Co1": {"Vzz_1e21_V_per_m2": -2.43, "asymmetry": 0.44, "Vzz_axis": "at 40° to its shortest bond (to Ni)", "isotope": "59Co", "quadrupole_coupling_size_MHz": 24.7, "highest_NQR_line_MHz": 5.18}, "Co2": {"Vzz_1e21_V_per_m2": 1.35, "asymmetry": 0.85, "Vzz_axis": "at 32° to its shortest bond (to Co)", "isotope": "59Co", "quadrupole_coupling_size_MHz": 13.7, "highest_NQR_line_MHz": 2.72}, "Ni1": {"Vzz_1e21_V_per_m2": -0.77, "asymmetry": 0.67, "isotope": "61Ni", "quadrupole_coupling_size_MHz": 3.02, "highest_NQR_line_MHz": 1.62}, "Ni2": {"Vzz_1e21_V_per_m2": -2.55, "asymmetry": 0.11, "isotope": "61Ni", "quadrupole_coupling_size_MHz": 9.99, "highest_NQR_line_MHz": 5.01}, "Rh": {"Vzz_1e21_V_per_m2": -1.57, "asymmetry": 0.48}}}, "structure": {"cell": {"a": 8.07, "b": 3.59, "c": 7.606, "beta": 109.92}, "sites": [["Co", "2a", 0, 0, 0], ["Co", "4i", 0.3393, 0, 0.4473], ["Ni", "4i", 0.0004, 0, 0.3357], ["Ni", "4i", 0.3324, 0, 0.1115], ["Rh", "4i", 0.3318, 0, 0.7741]], "relaxed_in": "r²SCAN", "starting_structure": "a calculated one from the Alexandria database"}, "ground_state": {"method": "r²SCAN", "program": "our DFT code", "energy_above_hull_meV_per_atom": 20, "magnetic_order": "ferromagnetic"}, "notes_on_the_results": {"notes": ["By Löwdin's projections, Co1's d orbitals hold 7.66 electrons, and dxy + dx²−y² − (dxz + dyz)/2 − dz² is −0.17, with z along the axis of Vzz; Co2's d orbitals hold 7.68 electrons, and dxy + dx²−y² − (dxz + dyz)/2 − dz² is +0.07, with z along the axis of Vzz. These counts move charge from anions to cations, so they compare only between sites with like neighbours, and to about 0.03 electron. A positive imbalance makes Vzz more positive, but uneven p orbitals, which aren't counted, often outweigh it.", "The gradient at Ni1 and Ni2 is less sure than the known error says. In our repeats of gradients over 0.3 × 10²¹ V/m² that passed our other checks, our DFT code's and VASP's sizes differed by over a quarter at 17 of 48 sites of Ni and 12 of 44 of Ir, against 4% of all others.", "At Ni1, Ni2 and Rh, a coarser mesh of k-points may change the gradient by up to a quarter, or by 0.04 × 10²¹ V/m² where it is small.", "Where the asymmetry is near 1, Vzz's sign and axis say little.", "The remaining notes are on the crystal's structure and ground state.", "The ground state leaves out spin–orbit coupling, which is strong on Rh, and can change or remove the moments, and with them the order and any gap."]}, "run_times": {"this_property": ["Our DFT code, r²SCAN single point with electric field gradients, 2 runs (9 atoms, spin-polarised): 3.0 min (1,944 k-points) and 4.7 min (3,888 k-points) on 16 vCPUs (AMD EPYC).", "Our DFT code, r²SCAN single point (9 atoms, 864 k-points, spin-polarised): 94 s on 16 vCPUs (AMD EPYC).", "Together these used 2.5 vCPU-hours."]}}